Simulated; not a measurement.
{"formula": "Fe2Sb3Te", "space_group": "Pm", "property": "magnetic ground state among collinear orders", "method": {"name": "r²SCAN", "program": "our DFT code", "known_error": "On metals of V to Ni other than oxides and halides in our tests, it told rightly whether a magnet has a net moment or is an antiferromagnet in 82 of 96, made strong magnets' net moments 14% too large on average, and gave moments to 13 of 22 that have no magnetic order. Its competing phases and elements may have used any of our builds. Put on one zero, their energies agreed within 0.13 meV per atom in nine of ten, but about one magnetic run in fifty ended in another state."}, "notes": ["The moments are spins alone, and a site's is that within a sphere whose radius is about 0.4 of its atom's shortest bond.", "A label such as Fe1 counts that element's sites, in the structure's order.", "The values with spin–orbit coupling rest on a further run, with no atom moved and the spins started along c. All the others leave it out.", "Moments that are too large can reverse the polarisation's sign, as they do in iron.", "In our tests r²SCAN made most magnetic metals' net moments too large, a few by over half. A weak moment can be several times too large, and even a large one may not be real.", "r²SCAN puts the magnetic metals Cr, Fe and Co too low in energy beside many of their compounds, so this crystal's energy above the hull may be too high."], "caution": "Some of these results are doubtful; see the notes after them.", "values": {"magnetic_order": "ferrimagnetic", "kind_of_order_is_decided_in_this_method": true, "net_moment_μB_per_formula_unit": 0.06, "magnetisation_T": 0.006, "site_moments_μB": {"Fe1": -1.64, "Fe2": 1.73}, "spin_polarisation_at_fermi_level_percent": -23, "with_spin_orbit": {"sizes_of_spin_moments_μB": {"Fe": 1.67}}, "without_it_on_the_same_k_points": {"sizes_of_spin_moments_μB": {"Fe": 1.67}}, "list_of_orders": [{"order": "the ground state's order (spins opposed in none of the Fe1–Fe1 pairs at 3.45 Å, all of the Fe1–Fe2 pairs at 4.55 Å, all at 4.63 Å and none of the Fe1–Fe1 pairs at 5.60 Å)", "energy_meV_per_magnetic_atom": -46}, {"order": "spins opposed in none of the Fe1–Fe1 pairs at 3.45 Å, none of the Fe1–Fe2 pairs at 4.55 Å, 2/3 at 4.63 Å and all of the Fe1–Fe1 pairs at 5.60 Å", "energy_meV_per_magnetic_atom": -26}, {"order": "spins opposed in none of the Fe1–Fe1 pairs at 3.45 Å, none of the Fe1–Fe2 pairs at 4.55 Å, 2/3 at 4.63 Å and none of the Fe1–Fe1 pairs at 5.60 Å", "energy_meV_per_magnetic_atom": -25}, {"order": "parallel spins (1.2 μB on Fe)", "energy_meV_per_magnetic_atom": 0}, {"order": "spins opposed in all of the Fe1–Fe1 pairs at 3.45 Å, half of the Fe1–Fe2 pairs at 4.55 Å, half at 4.63 Å and none of the Fe1–Fe1 pairs at 5.60 Å", "energy_meV_per_magnetic_atom": 16.2}]}, "structure": {"cell": {"a": 5.578, "b": 3.491, "c": 6.497, "beta": 90.58}, "sites": [["Fe", "1a", 0, 0, 0], ["Fe", "1b", 0.4942, 0.5, 0.496], ["Sb", "1a", 0.1937, 0, 0.6414], ["Sb", "1a", 0.7994, 0, 0.3553], ["Sb", "1b", 0.704, 0.5, 0.8483], ["Te", "1b", 0.3011, 0.5, 0.1377]], "relaxed_in": "r²SCAN", "starting_structure": "a calculated one from the Open Quantum Materials Database"}, "ground_state": {"method": "r²SCAN", "program": "our DFT code", "energy_above_hull_meV_per_atom": 76}, "repeats": [{"of": "relaxation and ground state", "report": ["VASP relaxed Fe₂Sb₃Te again in r²SCAN, from our DFT code's structure but with its own starting spins, with VASP's own PAW files and energies of the elements. Our DFT code's values are in brackets.", "It has space group Pm, with a = 5.579 Å (5.578 Å), b = 3.493 Å (3.491 Å), c = 6.498 Å (6.497 Å), β = 90.62° (90.58°), and no atom shifted by more than 0.002 Å within the cell.", "Formation energy: 0.033 eV per atom (0.031).", "Volume: 21.10 Å³ per atom (21.09).", "Gap: 0.00 eV (0.00).", "Net moment: 0.07 μB per formula unit (0.06).", "Largest site moment: 1.74 μB (1.73).", "Magnetism: ferrimagnetic, with a net moment of 0.07 μB per formula unit (μ₀M = 0.006 T). Spins are parallel out to 3.49 Å, and opposed in all of the Fe1–Fe2 pairs at 4.56 Å and in all at 4.65 Å. The moments within atomic spheres, whose radii are about 0.4 of each atom's shortest bond and so grow with it, are Fe1 −1.64, Fe2 1.74 μB.", "This is the lowest state found from 19 collinear starts. On the structure relaxed from parallel spins, rougher runs with fewer k-points give the states these energies in meV per Fe, by the share of pairs that are opposed: this order (none of Fe1–Fe1 at 3.48 Å, all of Fe1–Fe2 at 4.55 Å, all at 4.62 Å and none of Fe1–Fe1 at 5.58 Å), −46; none of Fe1–Fe1 at 3.48 Å, none of Fe1–Fe2 at 4.55 Å, 2/3 at 4.62 Å and none of Fe1–Fe1 at 5.58 Å, −24; none of Fe1–Fe1 at 3.48 Å, all of Fe1–Fe2 at 4.55 Å, 1/3 at 4.62 Å and none of Fe1–Fe1 at 5.58 Å, −23; parallel (1.1 to 1.4 μB on Fe), 0; all of Fe1–Fe1 at 3.48 Å, half of Fe1–Fe2 at 4.55 Å, half at 4.62 Å and none of Fe1–Fe1 at 5.58 Å, +10.7. With each relaxed and with the full k-points, this state lies 51 meV per Fe below parallel spins. The list leaves out further states, from −22 up."], "run_times": {"this_calculation": ["VASP, r²SCAN single point, 3 runs (6 atoms, light settings): from 4.1 min (48 k-points, spin-polarised) to 4.9 min (280 k-points) on 4 vCPUs (AMD EPYC), summing to 13 min.", "VASP, r²SCAN single point, 28 runs (spin-polarised): from 3.4 min (6 atoms, 294 k-points, light settings) to 45 min (6 atoms, 216 k-points, light settings) on 16 vCPUs, summing to 6.4 h.", "The learned potential PET-OMat, finite-difference Hessian to precondition DFT's relaxation, 8 runs (6 atoms): 9 to 20 s each on 4 vCPUs (AMD EPYC), summing to 1.9 min.", "VASP, r²SCAN relaxation, 8 runs (6 atoms, spin-polarised): from 9.9 min (168 k-points, 3 steps) to 50 min (144 k-points, 13 steps) on 16 vCPUs (AMD EPYC), summing to 3.4 h.", "VASP, r²SCAN single point with band energies (6 atoms, 360 k-points, bands at 255 k-points, spin-polarised): 16 min on 16 vCPUs (Intel Xeon).", "Together these used 161 vCPU-hours."]}}], "notes_on_the_results": {"notes": ["By their coarse meshes of k-points, the list's energies can be several meV off.", "The polarisation is averaged over about 0.1 eV, and is negative since it favours the minority spin.", "Spins are parallel out to 3.49 Å, and opposed in all of the Fe1–Fe2 pairs at 4.57 Å and in all at 4.64 Å.", "This is the lowest state found from 19 collinear starts. The list's distances and energies, per Fe, are from rougher runs with fewer k-points, on the structure relaxed from parallel spins. With the two compared states relaxed and with the full k-points, this state lies 52 meV per Fe below parallel spins. The list leaves out further states, from −24 up."]}}